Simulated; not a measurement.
{"formula": "Hg2Ge2As3P", "space_group": "C2", "property": "band gap", "method": {"name": "HSE06, without phonons or spin–orbit coupling, but for the values that name the coupling", "program": "dft", "known_error": "In our tests HSE06 closed several narrow gaps, of up to 0.3 eV, and an optical one of 0.75 eV. A zero can also be false where the real crystal has a lower symmetry."}, "caution": "The crystal's structure or ground state is in some doubt; see the notes after the results.", "structure": {"cell": {"a": 12.597, "b": 5.904, "c": 5.866, "beta": 117.13}, "sites": [["Hg", "4c", 0.1197, 0, 0.8523], ["Ge", "4c", 0.1238, 0.5125, 0.3762], ["As", "2a", 0, 0.2838, 0], ["As", "4c", 0.2516, 0.2648, 0.7274], ["P", "2b", 0, 0.7226, 0.5]], "relaxed_in": "r²SCAN+rVV10", "starting_structure": "a calculated one from the Open Quantum Materials Database"}, "values": {"band_gap_eV": 0.0, "band_gap_with_spin_orbit_eV": 0.0}, "ground_state": {"method": "r²SCAN+rVV10", "program": "dft", "energy_above_hull_meV_per_atom": 44, "band_gap_eV": 0.0, "band_gap_with_spin_orbit_eV": 0.0, "magnetic_order": "none"}, "notes_on_the_results": {"notes": ["The bands touch, cross or nearly do, so any gap is under 0.05 eV.", "The band edges aren't followed once the gap has closed, so how far the bands overlap or have crossed is unknown.", "When HSE06 is made self-consistent with spin–orbit coupling, any gap is still under 0.05 eV.", "The remaining notes are on the crystal's structure and ground state.", "The ground state's bands, in r²SCAN+rVV10, touch or overlap only slightly, and that functional can close a real gap."]}, "run_times": {"this_property": ["HSE06 single point with band energies (8 atoms, 75 k-points, bands at 2 k-points): 35 s on 16 vCPUs (AMD EPYC).", "HSE06+SOC single point with band energies (8 atoms, 75 k-points, bands at 2 k-points): 2.5 min on 32 vCPUs (AMD EPYC).", "Together these used 89 vCPU-minutes."]}}